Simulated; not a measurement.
{"formula": "Ag12Al3Sn", "space_group": "P4/mmm", "property": "orbital make-up of the electronic states", "method": {"name": "r²SCAN, with Löwdin's projections of the states", "program": "our DFT code", "known_error": "In our tests on 61 crystals, our DFT code and VASP agreed within 0.05 eV on a centre and 1 point on a share nine times in ten, but another choice of orbitals often changes a share by 10 to 60% of itself, and typically moves a centre by 0.1 eV, or by 0.3 for an early metal's d and 0.7 for a metal's p."}, "notes": ["Our DFT code projects the states on free atoms' orbitals, made orthogonal by Löwdin's method, and our own script averages over energy, so counts and shares are approximate.", "A shell's centre is the mean energy of the middle 80% of its filled states, over all its element's atoms, and its marks are the means around their 10% and 90% points. Its count includes its share of the bonds, so a formally empty shell has one too.", "Energies are from the Fermi level, and states are counted down to −12 eV, or −17 for Al 3p, Sn 5s and Sn 5p. A shell may have gaps between its marks, so its centre is a mean and needn't be a level. Weight in a distant band can pull a mark far out, and the centre too.", "Densities of states are of both spins, and are converged to about 5%, except beside narrow peaks and in dips. Those at the Fermi level are averaged over about 0.1 eV, so beside a steep edge they take in its tail.", "The rest of the states lies in shells that aren't named, such as most elements' outer s, or in no orbital, as between the atoms. Most metals' empty p shells aren't projected on, so their neighbours' counts and shares take in part of that weight.", "These states are calculated without spin–orbit coupling, which would split Sn 5p.", "The remaining notes are on the crystal's structure and ground state.", "r²SCAN puts grey tin, the reference for Sn, about 0.1 eV per atom too far below white tin, the metal (against the real difference in Mehl et al., arXiv:2010.07168). So a metal's formation energy can be about 0.1 eV too high for each Sn atom, as our fit to measured intermetallics also finds, with a wide scatter. That changes its energy above the hull only where elemental Sn is a competing phase."], "values": {"filled_shells": {"Ag 4d": {"electrons_per_atom": 9.8, "centre_eV": -5.21, "lower_mark_eV": -6.5, "upper_mark_eV": -3.9}, "Al 3p": {"electrons_per_atom": 2.6, "centre_eV": -3.48, "lower_mark_eV": -6.7, "upper_mark_eV": -0.4}, "Sn 5s": {"electrons_per_atom": 1.7, "centre_eV": -7.42, "lower_mark_eV": -9.7, "upper_mark_eV": -1.9}, "Sn 5p": {"electrons_per_atom": 3.1, "centre_eV": -3.33, "lower_mark_eV": -6.5, "upper_mark_eV": -0.5}}, "states_at_the_fermi_level_per_eV_per_atom": 0.31, "mean_states_per_eV_per_atom_in_ranges_from_the_fermi_level": {"−1.5 to 0 eV": 0.32, "−0.3 to 0 eV": 0.32, "0 to 0.3 eV": 0.29, "0 to 1.5 eV": 0.26}, "shares_at_the_fermi_level_percent": {"Al 3p": 36, "Sn 5p": 13, "Ag 4d": 13, "Sn 5s": 2, "the rest": 36}, "states_at_the_fermi_level_per_eV_per_atom_of_its_element": {"Ag 4d": 0.055, "Al 3p": 0.59, "Sn 5s": 0.098, "Sn 5p": 0.66}}, "structure": {"cell": {"a": 4.098, "c": 16.393}, "sites": [["Ag", "1a", 0, 0, 0], ["Ag", "1b", 0, 0, 0.5], ["Ag", "2g", 0, 0, 0.2437], ["Ag", "4i", 0, 0.5, 0.1217], ["Ag", "4i", 0, 0.5, 0.3652], ["Al", "1c", 0.5, 0.5, 0], ["Al", "2h", 0.5, 0.5, 0.2439], ["Sn", "1d", 0.5, 0.5, 0.5]], "relaxed_in": "r²SCAN", "starting_structure": "a calculated one from the Alexandria database"}, "ground_state": {"method": "r²SCAN", "program": "our DFT code", "energy_above_hull_meV_per_atom": 58, "magnetic_order": "none"}, "notes_on_the_results": {"notes": ["Within 1.5 eV of the Fermi level the density of states, per eV and atom and averaged over about 0.1 eV, is highest (0.34) at −1.45 eV. Within 1.5 eV of the Fermi level it is lowest (0.24) at +1.40 eV."]}, "run_times": {"this_property": ["Our DFT code, r²SCAN single point with density of states (16 atoms, 243 k-points, 1,024-point k-mesh for the density of states): 49 s on 16 vCPUs (Intel Xeon)."]}}